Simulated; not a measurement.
{"formula": "FeNiPt4Ga2", "space_group": "P4/mmm", "property": "magnetic moments under pressure", "method": {"name": "r²SCAN, from cells of slightly less and more volume with the shape and atoms relaxed, at 0 K", "program": "dft", "known_error": "In our tests of r²SCAN on three strongly magnetic metals, the net moment's fall with pressure was within 12% of the measured one in two of them, but three times too small in YFe₂, and in 29 crystals whose d ln m/d ln V was 1 or more, another meta-GGA found no magnetic order in half, and typically differed by a factor of two in the rest."}, "notes": ["The values leave out spin–orbit coupling.", "The remaining notes are on the crystal's structure and ground state.", "r²SCAN puts the magnetic metals Cr, Fe and Co too low in energy beside many of their compounds, so one that has been made can seem unstable, most of all where that element is among its competing phases.", "r²SCAN can give a metal moments that are too large, or that the real one lacks, and can choose the wrong order."], "caution": "Some of these results are doubtful; see the notes after them.", "values": {"log_moment_slope_with_log_volume": 0.73, "hydrostatic_bulk_modulus_GPa": 207}, "structure": {"cell": {"a": 4.513, "c": 5.547}, "sites": [["Fe", "1a", 0, 0, 0], ["Ni", "1d", 0.5, 0.5, 0.5], ["Pt", "4i", 0, 0.5, 0.2513], ["Ga", "1b", 0, 0, 0.5], ["Ga", "1c", 0.5, 0.5, 0]], "relaxed_in": "r²SCAN", "starting_structure": "a calculated one from the Open Quantum Materials Database"}, "ground_state": {"method": "r²SCAN", "program": "dft", "energy_above_hull_meV_per_atom": 66, "magnetic_order": "ferrimagnetic"}, "notes_on_the_results": {"notes": ["With 2% less and more volume (steps of 0.02 in ln V), and the shape and atoms relaxed, in the same magnetic order, the pressure changes by +4.35 and −3.94 GPa, which is a bulk modulus of 207 GPa. Each 1% of volume changes a by 0.39% and c by 0.22%.", "The integral of the spin density's size, which is 0.61 μB per atom, changes by −1.51% when squeezed and by +1.41% when stretched, so d ln m/d ln V is 0.73. The net moment changes by +0.015 and −0.014 μB per formula unit.", "Its elastic constants didn't settle whether the structure is mechanically stable, and these results are for it with its symmetry kept."]}, "run_times": {"this_property": ["r²SCAN relaxation in a fixed cell, 7 runs (8 atoms, 768 k-points, spin-polarised): from 13 s to 47 s (both of those: 3 steps) on 16 vCPUs, summing to 2.8 min."]}}